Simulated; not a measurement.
{"formula": "BaGa4Se7", "space_group": "Pc", "property": "relaxed structure and ground state", "method": {"name": "r²SCAN", "program": "VASP 6.6.1", "in_general": "The crystal is relaxed with density functional theory in VASP, a plane-wave PAW code, using r²SCAN, a meta-GGA functional, with spin. DFT starts from a learned potential's guess (PET-MAD or PET-OMat) where that lies near the starting structure, and from the starting structure too where the guess goes far. A few collinear magnetic orders are tried wherever a moment survives, and the relaxation keeps the starting symmetry unless such an order lowers it. All this is at 0 K, for perfectly ordered crystals, without zero-point energy, spin–orbit coupling, a Hubbard U or long-range dispersion forces. VASP gives the energies, forces and stresses, and our own optimiser moves the atoms and the cell, with the stress corrected for the finite cutoff."}, "values": {"volume_Å3_per_atom": 26.91, "density_g_per_cm3": 4.98, "formation_energy_eV_per_atom": -1.032, "cohesive_energy_eV_per_atom": 3.62, "band_gap_eV": 2.07, "least_direct_gap_eV": 2.07, "magnetic_order": "none"}, "structure": {"cell": {"a": 7.69, "b": 6.586, "c": 14.865, "beta": 120.94}, "sites": [["Ba", "2a", 0, 0.1409, 0], ["Ga", "2a", 0.0745, 0.3493, 0.3196], ["Ga", "2a", 0.3302, 0.1304, 0.8233], ["Ga", "2a", 0.5552, 0.3418, 0.3041], ["Ga", "2a", 0.5665, 0.4827, 0.0454], ["Se", "2a", 0.238, 0.404, 0.5031], ["Se", "2a", 0.237, 0.4728, 0.7384], ["Se", "2a", 0.4644, 0.0168, 0.224], ["Se", "2a", 0.5646, 0.1299, 0.0075], ["Se", "2a", 0.7466, 0.471, 0.7393], ["Se", "2a", 0.7781, 0.3582, 0.4893], ["Se", "2a", 1.0014, -0.0024, 0.7714]], "relaxed_in": "r²SCAN", "starting_structure": "a measured one from the Crystallography Open Database", "before_relaxation": {"space_group": "Pc", "cell": {"a": 7.625, "b": 6.511, "c": 14.702, "beta": 121.24}, "sites": [["Ba", "2a", 0, 0.1465, 0], ["Ga", "2a", 0.0712, 0.3417, 0.3184], ["Ga", "2a", 0.3265, 0.1368, 0.8212], ["Ga", "2a", 0.5567, 0.3341, 0.3055], ["Ga", "2a", 0.5639, 0.4928, 0.0464], ["Se", "2a", 0.2354, 0.3901, 0.5042], ["Se", "2a", 0.2345, 0.4822, 0.7367], ["Se", "2a", 0.4666, 0.008, 0.2231], ["Se", "2a", 0.558, 0.1367, 0.0075], ["Se", "2a", 0.747, 0.4693, 0.7423], ["Se", "2a", 0.7815, 0.3494, 0.4932], ["Se", "2a", 0.9936, 0.0052, 0.7657]]}}, "measured": ["Measured at 93 K: a = 7.625 Å, b = 6.511 Å, c = 14.702 Å and β = 121.24° (Yao et al., Inorganic Chemistry, 2010; COD 4316718). The relaxed volume is 3.5% larger. In the measured cell, the relaxed fractional coordinates put every atom within 0.10 Å of its measured place."], "notes_on_the_results": {"notes": ["Relaxed BaGa₄Se₇: space group Pc, 24 atoms in the primitive cell, 26.91 Å³ per atom, 4.98 g/cm³", "Neighbours: Ba has 12 Se at 3.41 to 4.29 Å [BaSe₁₂ anticuboctahedron; 1 more Se at 5.06 Å]. Ga1, Ga2, Ga3 and Ga4 have 4 Se at 2.37 to 2.50 Å [GaSe₄ tetrahedron, angles 99 to 126°]. Se1, Se3 and Se7 have 2 Ga at 2.37 to 2.40 Å (99 to 102° apart) and 2 Ba (1 at 3.50 to 3.53 and 1 at 4.02 to 4.18 Å). Se2 and Se5 have 3 Ga at 2.44 to 2.50 Å and 1 Ba at 3.96 to 3.97 Å. Se4 has 2 Ga at 2.38 and 2.39 Å (100° apart) and 1 Ba at 3.41 Å. Se6 has 2 Ga at 2.38 and 2.41 Å (102° apart) and 2 Ba at 3.67 and 3.68 Å. The shortest Ga–Ga distance is 3.64 Å.", "Formation energy: −1.032 eV per atom, from bcc Ba (space group Im-3m), α-Ga (space group Cmce) and trigonal Se (space group P3_121).", "Magnetism: no moments survive from a start with parallel spins.", "Band gap (r²SCAN): 2.07 eV, direct, at Γ."]}, "run_times": {"this_calculation": ["The learned potential PET-MAD, first guess at the structure, which DFT may not use (24 atoms): 13 s on 4 vCPUs (AMD EPYC).", "VASP, r²SCAN single point (24 atoms, 8 k-points, spin-polarised, light settings): 90 min on 4 vCPUs (AMD EPYC).", "VASP, r²SCAN single point (24 atoms, 36 k-points): 82 min on 16 vCPUs (AMD EPYC).", "The learned potential PET-OMat, finite-difference Hessian to precondition DFT's relaxation (24 atoms): 15 s on 4 vCPUs (AMD EPYC).", "VASP, r²SCAN relaxation (24 atoms, 8 k-points, 4 steps): 16 min on 16 vCPUs (AMD EPYC).", "VASP, r²SCAN single point with band energies (24 atoms, 18 k-points, bands at 71 k-points): 23 min on 16 vCPUs (AMD EPYC).", "Together these used 38 vCPU-hours."]}}